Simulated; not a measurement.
{"formula": "MgV2O6", "space_group": "Pbcn", "property": "point defect", "of": {"defect": "interstitial H"}, "method": {"name": "DD-RSH-CAM supercell at one k-point, with the atoms held where r²SCAN left them after a search in PBEsol, and corrected for its size", "program": "VASP 6.6.1, with our DFT code for the band gap and the permittivities, and pydefect 0.10.1 for the correction", "known_error": "This sort of defect wasn't checked systematically, but donors' levels deeper than 0.1 eV were 0.4 eV from measured ones on average, and anion vacancies' 0.2 eV."}, "notes": ["Charges from +1 to −1 were calculated, in a supercell of 144 atoms whose images lie 11.1 Å apart. There, at one mean-value k-point, away from Γ, VASP relaxed eleven defect structures with PBEsol, and then, with r²SCAN, the best at each charge that the defect held. A relaxation stops, often at its first step in the second functional, once it is predicted to gain under 4 meV more in the first or 8 meV in the second, and that gain is counted. One that runs out of steps may have up to 50 meV left. The size correction (after Kumagai and Oba) uses a static permittivity of 17 to 29 by axis.", "VASP then ran DD-RSH-CAM on three of the defect's structures and on the perfect cell, with the atoms held. Those are the states that were stable in r²SCAN or might become so, and the hybrid hasn't tested any other charge. The valence-band top is the perfect cell's highest level, moved by r²SCAN's step from its k-point to the true top, and the gap of 4.5 eV is DD-RSH-CAM's by our DFT code. DD-RSH-CAM's share of exact exchange falls from 100% at short range to 18% at long range, which is the inverse of the crystal's electronic permittivity, and is half way between at 0.3 Å. Where a band edge is made of d levels whose shell isn't full, DD-RSH-CAM's gap can be far too wide: by 1 to 3 eV in the monoxides from MnO to NiO (Liu et al., 2020, J. Phys.: Condens. Matter 32, 015502). In our tests it is 0.7 eV too wide in TiO₂, whose shell is empty, and in LiCoO₂, whose cobalt has no moment, it is 6.5 eV where HSE06 gives 4.2.", "Only its likeliest places were calculated, so a lower one may have been missed. Only the nearest neighbours are listed, so longer bonds may be left out.", "The remaining notes are on the crystal's structure and ground state.", "A real form can lie above another if it is made at high pressure or temperature. DFT can also misrank two forms, as r²SCAN puts rutile above anatase, and hcp Co above bcc.", "In our tests on thirteen oxides of pentavalent V, the gap in r²SCAN was from 13% narrower than the measured one to 30% wider, and more often wider."], "caution": "Some of these results are doubtful; see the notes after them.", "structure": {"cell": {"a": 13.548, "b": 5.57, "c": 4.8}, "sites": [["Mg", "4c", 0, 0.1825, 0.25], ["V", "8d", 0.1624, 0.3154, 0.7452], ["O", "8d", 0.0837, 0.1219, 0.6022], ["O", "8d", 0.0986, 0.401, 0.0476], ["O", "8d", 0.2464, 0.3617, 0.4021]], "relaxed_in": "r²SCAN", "starting_structure": "a calculated one from the Materials Project"}, "values": {"host_band_gap_eV": 4.48, "stable_charges": [1, 0], "transition_levels": [{"charges": "+1/0", "above_valence_band_eV": 2.24, "below_conduction_band_eV": 2.24}]}, "ground_state": {"method": "r²SCAN", "program": "our DFT code", "energy_above_hull_meV_per_atom": 21, "magnetic_order": "none"}, "notes_on_the_results": {"notes": ["As the Fermi level rises through the gap, the defect's charge goes from +1 to 0. (+1/0) lies 2.24 eV above the valence-band top and 2.24 eV below the conduction-band bottom. No negative state was found to be stable in the gap.", "Counting from the valence-band top, the study from r²SCAN's energies, in HSE06's gap of 3.6 eV, has (+1/0) at 2.61 eV. That puts (+1/0) 0.95 eV below HSE06's conduction-band bottom.", "At a charge of +1, it has 1 O at 1.02 Å. At a charge of 0, with one unpaired electron and 81% of the atoms' spin on one V, it has 1 O at 0.99 Å.", "At a charge of 0, DD-RSH-CAM leaves a force of 1.2 eV/Å, net of any in the perfect cell, on an atom, so that state might gain up to some tenths of an eV by relaxing.", "The remaining notes are on the crystal's structure and ground state.", "The crystal lies 21 meV per atom above another structure of this formula, one built by analogy with a form of NiV₂O₆, in space group C2/c.", "Another structure of this formula, a measured one (COD 1522587) in space group C2/m, lies 8 meV per atom below the crystal."]}, "run_times": {"this_property": ["Our DFT code, r²SCAN DFPT permittivity and Born charges with their ground state (36 atoms, 40 k-points, further k-points of its own for the field's response): 96 s on 16 vCPUs (Intel Xeon).", "Our DFT code, RPA@r²SCAN dielectric matrix at one q-point with its ground state (36 atoms, 4 k-points, 1,511 empty bands, 150 eV screening cutoff): 84 s on 16 vCPUs (AMD EPYC).", "Our DFT code, DD-RSH-CAM single point (36 atoms, 24 k-points): 3.1 min on 16 vCPUs (AMD EPYC).", "Our DFT code, DD-RSH-CAM's screened stand-in single point with band energies (36 atoms, 24 k-points, bands at 2 k-points): 2.9 min on 16 vCPUs (AMD EPYC).", "Our DFT code, r²SCAN single point (36 atoms, 24 k-points): 20 s on 4 vCPUs (AMD EPYC).", "Our DFT code, HSE06 single point with band energies (36 atoms, 24 k-points, bands at 2 k-points): 2.7 min on 16 vCPUs (AMD EPYC).", "Our DFT code, r²SCAN single point with band energies (36 atoms, 64 k-points, bands at 4 k-points): 12 s on 16 vCPUs (AMD EPYC).", "Our DFT code, r²SCAN DFPT Γ-point phonons, permittivity and Born charges with their ground state (36 atoms, 40 k-points, further k-points of its own for the field's response): 2.1 min on 16 vCPUs (AMD EPYC).", "pydefect, finite-size charge corrections, 13 runs: 2 to 4 s each on 4 vCPUs, summing to 39 s.", "Its runs, timed or not, include those on the perfect crystal, and the semilocal search for the defect's structures."]}}